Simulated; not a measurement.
{"formula": "Ta5B6", "space_group": "Cmmm", "property": "plasma frequency and Fermi velocity", "method": {"name": "r²SCAN", "program": "The DFT code and BoltzTraP2 26.3.1", "known_error": "In our tests on 28 metals, its plasma frequencies missed the measured ones by 13% in the median and were mostly too high, most of all in the magnets Fe and FeSn, at 1.7 and 2.6 times the measured."}, "notes": ["BoltzTraP2 interpolated the bands from 818 irreducible k-points. The sums over the Fermi surface are at 300 K, without spin–orbit coupling. The plasma frequency is Drude's, unscreened. All electrons are taken to have one mean free path λ, which isn't calculated. Correlations that make electrons heavier are left out."], "structure": {"cell": {"a": 3.144, "b": 22.656, "c": 3.286}, "sites": [["Ta", "2a", 0, 0, 0], ["Ta", "4i", 0, 0.3857, 0], ["Ta", "4j", 0, 0.1944, 0.5], ["B", "4i", 0, 0.2733, 0], ["B", "4j", 0, 0.0825, 0.5], ["B", "4j", 0, 0.4604, 0.5]], "relaxed_in": "r²SCAN", "starting_structure": "a measured one from the Crystallography Open Database"}, "values": {"plasma_frequency_eV": 5.24, "rms_fermi_velocity_1e5_m_per_s": 6.99, "resistivity_times_mean_free_path_1e-16_ohm_m2": 13.1, "lowest_plasma_frequency_eV": 4.98, "highest_plasma_frequency_eV": 5.51, "resistivity_times_mean_free_path_along_best_axis_1e-16_ohm_m2": 11.9, "resistivity_times_mean_free_path_along_worst_axis_1e-16_ohm_m2": 14.4}, "ground_state": {"method": "r²SCAN", "program": "dft", "energy_above_hull_meV_per_atom": 0, "magnetic_order": "none"}, "notes_on_the_results": {"notes": ["The plasma frequency is 5.51 eV along a, 5.23 along b and 4.98 along c, with a root mean square of 5.24.", "The resistivity times λ is 11.9 × 10⁻¹⁶ Ω m² along a, 13.1 along b and 14.4 along c, with a harmonic mean of 13.1."]}, "run_times": {"this_property": ["r²SCAN single point with band energies, 5 runs (11 atoms, 560 k-points): from 5 s (bands at 128 k-points) to 11 s (bands at 818 k-points) on 16 vCPUs (AMD EPYC), summing to 35 s.", "BoltzTraP2, band interpolation and Boltzmann transport, 3 runs (11 atoms, 6 bands): from 15 s (417 irreducible k-points) to 18 s (128 irreducible k-points) on 4 vCPUs (AMD EPYC), summing to 49 s.", "Together these used 13 vCPU-minutes."]}}